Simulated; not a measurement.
{"formula": "In3AlP4", "space_group": "P-43m", "property": "point defect", "of": {"defect": "interstitial In"}, "method": {"name": "r²SCAN supercell at one k-point, searched from several starting structures in PBEsol, corrected for its size, and set against HSE06's band edges", "program": "VASP 6.6.1, with our DFT code for the band edges and the permittivity, and pydefect 0.10.1 for the correction", "known_error": "This sort of defect wasn't checked systematically, but donors' levels deeper than 0.1 eV were 0.4 eV from measured ones on average, and anion vacancies' 0.6 eV; formation energies were 0.5 eV off for Schottky and Frenkel pairs, nearly all in halides, and a like calculation of neutral oxygen vacancies was 0.8 eV off."}, "notes": ["The remaining notes are on the crystal's structure and ground state.", "The gap in r²SCAN is typically 20 to 30% too narrow, by our tests."], "structure": {"cell": {"a": 5.793}, "sites": [["In", "3c", 0, 0.5, 0.5], ["Al", "1a", 0, 0, 0], ["P", "4e", 0.2386, 0.2386, 0.2386]], "relaxed_in": "r²SCAN", "starting_structure": "a calculated one from the Alexandria database"}, "values": {"host_band_gap_eV": 2.0, "stable_charges": [3, 1, -1], "further_charges_may_be_stable": true, "transition_levels": [{"charges": "+3/+1", "above_valence_band_eV": 0.78, "below_conduction_band_eV": 1.23}, {"charges": "+1/-1", "above_valence_band_eV": 1.94, "below_conduction_band_eV": 0.06}], "formation_energy_with_fermi_level_at_valence_band_top_eV": {"+3": 0.77, "+2": 1.6, "+1": 2.33, "-1": 6.21, "-2": 8.54, "-3": 11.05}, "formation_energy_with_fermi_level_in_mid_gap_eV": 3.33, "growth_for_these_energies": {"favours_the_defect": "most", "chemical_potentials_from_elements_at_0_K_eV": {"In": 0.0}, "in_equilibrium_with": ["the phases into which the crystal would decompose, in its place", "elemental In"]}, "opposite_growth": {"chemical_potentials_from_elements_at_0_K_eV": {"In": -0.76}, "in_equilibrium_with": ["the phases into which the crystal would decompose, in its place", "elemental P", "solid AlP from the Materials Project"], "adds_to_formation_energy_eV": 0.75}, "capture_of_a_carrier": {"charge_before": 3, "captures": "electron", "zero_phonon_line_eV": 1.17, "relaxation_energy_eV": 0.1, "mean_phonon_energy_meV": null, "huang_rhys_factor": null, "classical_barrier_to_nonradiative_capture_eV": null, "emission_peak_if_radiative_eV": 1.08, "emission_width_at_300_K_eV": 0.17}}, "ground_state": {"method": "r²SCAN", "program": "our DFT code", "energy_above_hull_meV_per_atom": 9, "magnetic_order": "none"}, "notes_on_the_results": {"notes": ["Charges from +3 to −3 were calculated, in a supercell of 48 atoms whose images lie 10.0 Å apart. There, at one mean-value k-point, away from Γ, VASP relaxed 18 defect structures with PBEsol, and then, with r²SCAN, the best at each charge that the defect held. A relaxation stops, often at its first step in the second functional, once it is predicted to gain under 4 meV more in the first or 8 meV in the second, and that gain is counted. One that runs out of steps may have up to 50 meV left. The size correction (after Kumagai and Oba) uses a static permittivity of 11.7.", "Aligned by the mean electrostatic potential, HSE06's valence-band top lies 0.25 eV below r²SCAN's, and its conduction-band bottom 0.06 eV above r²SCAN's, whose gap is 1.69 eV with the supercell's settings. Unless it is said below, a deep level stays put while those edges move, so its depth changes by that edge's shift.", "The level (+3/+1) takes more than one electron at once, but there the charge +2 lies 0.05 eV higher, so near that a negative U isn't shown. The level (+1/−1) takes more than one electron at once, but there the charge 0 lies 0.05 eV higher by a hydrogen-like estimate, so near that a negative U isn't shown.", "At a charge of +3, it has 4 P at 2.52 Å and 2 Al at 3.06 Å. At a charge of +1, it has 4 P at 2.76 Å and 6 In at 3.01 to 3.05 Å. At a charge of −1, it has 3 P at 2.54 to 2.83 Å, 3 In at 2.92 to 3.03 Å and 1 Al at 2.93 Å, and one In atom has moved 1.7 Å away from it.", "These energies put the crystal 9 meV per atom above its competing phases of other formulas, which is within the functional's error, so it is taken as level with them, which narrows the chemical potentials' range or fixes them.", "At a charge of +3 the defect can capture an electron from the conduction-band bottom, which frees 1.17 eV. The atoms then rearrange, by 43.6 amu^½ Å in mass-weighted distance, and give 0.10 eV to phonons, so the emission peaks at 1.08 eV. An atom moves by 1.5 Å or more, so that distance is too long if a like site lies nearer. They relax too little within the cell for the phonons' energy to be told from noise, but by a classical estimate the band is 0.17 eV wide at half its height at 300 K. As it came, that energy is 43 meV, for a Huang–Rhys factor of 2.2, which is only for information. The two states' parabolas cross 3.0 eV up, which is the classical barrier to capture without light. Any error in HSE06's gap passes into these energies. This capture is at the level (+3/+2), 0.83 eV above the valence-band top and 1.17 eV below the conduction-band bottom. That isn't among the levels above, since the state at a charge of +2 misses being stable by 0.05 eV where it comes nearest. In that state, with one unpaired electron and 39% of the atoms' spin on one In, it has 4 P at 2.67 Å and 6 In at 3.07 Å. One pair of parabolas doesn't describe so long a move, so the phonons' energy, the Huang–Rhys factor and the barrier can't be trusted. With so little relaxation the barrier can't be told from noise either. In our tests in GaN, this method's emission peaks were 0.15 to 0.9 eV too low.", "The size correction reaches 2.0 eV, so the energy at a charge of +3 is less sure. The level (+1/−1) lies so near the conduction-band bottom that the charge −1 may not be stable. Each charge's spin was chosen in PBEsol, at a k-point that splits degenerate levels, so a higher one may be the true one. Only its likeliest places were calculated, so a lower one may have been missed. Only the nearest neighbours are listed, so longer bonds may be left out."]}, "run_times": {"this_property": ["Our DFT code, r²SCAN single point (8 atoms, 54 k-points): 5 s on 4 vCPUs (AMD EPYC).", "Our DFT code, HSE06 single point with band energies (8 atoms, 54 k-points, bands at 1 k-point): 16 s on 16 vCPUs (AMD EPYC).", "Our DFT code, r²SCAN single point with band energies (8 atoms, 5×5×5 k-mesh, bands at 4 k-points): 6 s on 4 vCPUs (AMD EPYC).", "Our DFT code, r²SCAN DFPT Γ-point phonons, permittivity and Born charges with their ground state (8 atoms, 5×5×5 k-mesh, further k-points of its own for the field's response): 20 s on 16 vCPUs (AMD EPYC).", "pydefect, finite-size charge corrections, 24 runs: 1 to 3 s each on 4 vCPUs (AMD EPYC), summing to 59 s.", "Its runs, timed or not, include those on the perfect crystal, and any on an element, but not those behind its hull of competing phases."]}}